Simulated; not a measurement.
{"formula": "FePd9Au2", "space_group": "P4/mmm", "property": "Bader charges", "method": {"name": "r²SCAN, with Bader's analysis of the density", "program": "our DFT code", "known_error": "In our tests on over 100 crystals, our DFT code's and VASP's mean charges of an element differed by 0.01 e in the median, and by about 0.3 e at most, in perchlorates, where our DFT code's match a calculation with all the electrons."}, "notes": ["Sites are numbered by element in the order of the structure's list, and are given only where an element's atoms differ by 0.05 e or more.", "A Bader charge is not an oxidation state: in a salt it's usually smaller, and in an alloy it also counts how the atoms share the space.", "Our own script averages the atoms' charges, and gives any maximum of the density on a bond between two like atoms of a non-metal or metalloid to those atoms.", "Electrons between the atoms, as in an electride, count as an atom's unless the density has a maximum there.", "The values leave out spin–orbit coupling.", "The remaining notes are on the crystal's structure and ground state.", "r²SCAN puts the magnetic metals Cr, Fe and Co too low in energy beside many of their compounds, so one that has been made can seem unstable, most of all where that element is among its competing phases.", "r²SCAN can give a metal moments that are too large, or that the real one lacks, and can choose the wrong order."], "caution": "The crystal's structure or ground state is in some doubt; see the notes after the results.", "values": {"mean_charges_e": {"Fe": 0.88, "Pd": -0.06, "Au": -0.17}, "charges_of_unlike_sites_e": {"Pd1": -0.19, "Pd2": 0.04, "Pd3": 0.03, "Pd4": -0.12}, "mean_basin_volumes_Å3": {"Fe": 10.6, "Pd": 15.2, "Au": 17.3}}, "structure": {"cell": {"a": 3.936, "c": 11.741}, "sites": [["Fe", "1a", 0, 0, 0], ["Pd", "1c", 0.5, 0.5, 0], ["Pd", "2e", 0, 0.5, 0.5], ["Pd", "2h", 0.5, 0.5, 0.3276], ["Pd", "4i", 0, 0.5, 0.1566], ["Au", "2g", 0, 0, 0.3298]], "relaxed_in": "r²SCAN", "starting_structure": "a calculated one from the Alexandria database"}, "ground_state": {"method": "r²SCAN", "program": "our DFT code", "energy_above_hull_meV_per_atom": 9, "magnetic_order": "antiferromagnetic", "kind_of_order_is_decided_in_this_method": false}, "notes_on_the_results": {"notes": ["The remaining notes are on the crystal's structure and ground state.", "The magnetic order is undecided, since the lowest states are too close to rank with confidence."]}, "run_times": {"this_property": ["Our DFT code, r²SCAN single point with Bader charges (24 atoms, 324 k-points, spin-polarised): 70 s on 16 vCPUs (AMD EPYC)."]}}